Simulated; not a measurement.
{"formula": "Li2SrPbBr6", "space_group": "R3", "property": "Bader charges", "method": {"name": "r²SCAN+rVV10, with Bader's analysis of the density", "program": "our DFT code", "known_error": "In our tests on over 100 crystals, our DFT code's and VASP's mean charges of an element differed by 0.01 e in the median, and by about 0.3 e at most, in perchlorates, where our DFT code's match a calculation with all the electrons."}, "notes": ["A Bader charge is not an oxidation state: in a salt it's usually smaller, and in an alloy it also counts how the atoms share the space.", "Our own script averages the atoms' charges, and gives any maximum of the density on a bond between two like atoms of a non-metal or metalloid to those atoms.", "The values leave out spin–orbit coupling.", "The remaining notes are on the crystal's structure and ground state.", "Without spin–orbit coupling, the gap in r²SCAN+rVV10 of a halide of Tl or Pb is typically about 10% too narrow.", "With spin–orbit coupling a gap in r²SCAN+rVV10 is usually too narrow, so it needn't be nearer the real one than the gap without."], "structure": {"cell": {"a": 7.269, "c": 18.911}, "sites": [["Li", "3a", 0, 0, 0], ["Li", "3a", 0, 0, 0.4958], ["Sr", "3a", 0, 0, 0.2034], ["Pb", "3a", 0, 0, 0.7004], ["Br", "9b", 0.0057, 0.3952, 0.2575], ["Br", "9b", 0.0046, 0.6103, 0.7566]], "relaxed_in": "r²SCAN+rVV10", "starting_structure": "a calculated one from the Alexandria database"}, "values": {"mean_charges_e": {"Li": 0.91, "Sr": 1.6, "Pb": 1.23, "Br": -0.78}, "mean_basin_volumes_Å3": {"Li": 3.9, "Sr": 20.3, "Pb": 26.3, "Br": 38.9}}, "ground_state": {"method": "r²SCAN+rVV10", "program": "our DFT code", "energy_above_hull_meV_per_atom": 39, "magnetic_order": "none"}, "run_times": {"this_property": ["Our DFT code, r²SCAN+rVV10 single point with Bader charges (10 atoms, 5×5×5 k-mesh): 54 s on 4 vCPUs (Intel Xeon)."]}}